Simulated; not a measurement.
{"title": "A matched pair for the selective deposition of Mo: MoCl₅, with APTES as the inhibitor, on W(110) and on Si₃N₄", "precursor": "MoCl₅ [molybdenum pentachloride]", "inhibitor": "APTES [(3-aminopropyl)triethoxysilane]", "series": ["Selective deposition: MoCl₅ [molybdenum pentachloride], after each inhibitor, on two surfaces. The first is bare W(110), and the second is amorphous Si₃N₄ with 4.3 NH₂ and 4.3 NH per nm²"], "method": "Plane-wave PAW DFT, on periodic slabs. Learned potentials quenched any glass and proposed the poses and paths, and r²SCAN+rVV10 refined the lowest, so it gives the structures, bond lengths and charges. The other functionals' energies are single points on those structures, with hybrids only where the slab has a gap. A lower pose or path may exist, and only a few sorts of first reaction were searched. On a layer those were up to three sorts at what is left of the surface, and one attack on the inhibitor.", "known_errors": "Such calculations failed our test of whether they predict a measured selectivity. A kinetic rule, which we fixed beforehand, turned their energies into a call of growth on one surface, on the other, or with no selectivity. It was right for 22 of 50 published cases (44%), where always saying “no selectivity” is right for 25. Of the 25 selective cases it got 6 and had 3 backwards, and it called 9 of the other 25 selective. Where all the functionals agreed it was right for 19 of 38. On 24 further cases it got 11, as does that same guess. This tests the slabs, the energies and that rule together, and says nothing of any one energy's accuracy. The simpler comparisons of rates that are given here weren't tested themselves, and neither they nor the methods' agreement should be read as a forecast of whether or where a film grows. Each surface is one small, ideal patch, which is taken to stay as it is. A rate is that of the most reactive site that was found, however scarce, so a face with few such sites can seem as reactive as one with many. Steps, grain boundaries, dirt, later reactions, the precursor's decomposition in the gas and the growth of nuclei are left out, so a ratio of first steps' rates isn't a film's selectivity. This method's transition states missed our check against measurements: r²SCAN+rVV10 put 18 of 19, mostly of small molecules on silicon and metals, lower against the gas than experiments do, and was off by 0.38 eV on average (76% of their mean size, or 3.7 decades in a rate at 250 °C), and rev-vdW-DF2 by 0.30 eV (59%). A second check judged r²SCAN+rVV10's mean errors by pass marks that we fixed beforehand. Its measurements are mostly of small molecules, and its desorptions mostly of weakly bound ones, near 200 K. The 55 free-energy barriers to desorption from metals were 22% off, mostly too high, which passes, but is no better than guessing one value for all (rev-vdW-DF2 was 30% off, mostly too low, and misses). Without Au and Ag r²SCAN+rVV10's error is 32%, which would miss. The 31 on bare oxides and graphite were 18% off, which passes (rev-vdW-DF2 was 29% off, and misses). The 20 prefactors of desorption were 1.5 decades off, mostly too high, which only just passes, but is no better than guessing one value for all. The 16 free-energy barriers to a first reaction on metals were 26% off, mostly too low, which misses (rev-vdW-DF2 was 26% off, mostly too low, and misses). The 14 free-energy barriers to a layer's decomposition on metals were 51% off, mostly too high, which misses, and is no better than guessing one value for all (rev-vdW-DF2 was 50% off, and misses). The worst was four times too high, in a perfect layer that left its fragments no free site, and 3 more layers gave no value. The 10 chances that a precursor reacts at a collision were 4.2 decades off, too high in 8, which misses, and is no better than guessing one value for all (rev-vdW-DF2 was 4.0 decades off, too high in 8, and misses). About half of those references are our estimates from the dose that saturates a face, whereas the calculation is for its best site. The 12 chances that H₂ or CH₄ reacts at a collision with a metal were 1.6 decades off, too high in 12, which passes (rev-vdW-DF2 was 1.0 decades off, too high in 10, and passes). The 43 full layers' densities were 27% off, which misses. On metals the outcome was right for 42 of 43 molecules that react on heating, and 18 of 27 that leave whole, which misses. Another 5 of its slowest cases hadn't ended. No rate was checked for a precursor of Mo, Ru or Hf, on a native oxide, or for any precursor on a layer. The Si₃N₄ slab isn't in its lowest form. The values here count from the slab as it was prepared, unless they say otherwise.", "definitions": "Energies are electronic ones, in eV, with no zero-point term. A binding energy, a top and a reaction energy count from the surface and the molecule apart, and are negative where they lie lower. A reaction's top is its highest saddle, or what stands in for one, and its products may lie higher still. Its barrier is that top above the whole molecule's bound state, as it's given. No barrier was searched between that state and the gas or a path's start, so the desorption barrier is taken as the binding's size. A reaction's values are those of the site where its path was followed, and its product may lie lower at another. A table of the fastest reaction's rates takes each method's own fastest at each temperature. But on a layer each reaction's way in from the gas was followed too, and gives the top where it's the harder step. A layer's loss counts from the intact layer, with any co-reactant apart. It's that of one of the better-held molecules, so a weaker one may go sooner, and the last ones later. A method that has no value for it is given r²SCAN+rVV10's in the fates. Those and the uptakes are a freshly dosed layer's, before any co-reactant. A star marks what is bound to the surface, and ·H a molecule or ligand that has taken up a hydrogen.", "rates": {"about": "Rates are by transition-state theory, from each named method's energies on r²SCAN+rVV10's structures, with a value for each temperature. The spread is the range of the methods' logarithms. rev-vdW-DF2 and optB88-vdW are close kin, so their agreement shows little. Gases are ideal, with their translation, rigid rotation, symmetry number and spin. Calculated vibrations are r²SCAN+rVV10's harmonic ones, of the whole molecule and of the surface's light atoms that it engages. A small imaginary one counts as real, and any under 50 cm⁻¹ is raised to that. Vibrations from the clean face are r²SCAN+rVV10's harmonic ones for the same sort of state without the inhibitor, so they leave out any entropy that crowding takes. Estimated vibrations come from a rule of ours, which turns a gas's rigid motions into soft vibrations and is fitted to calculated ones, so their prefactors are only typical ones. On 919 calculated states, most of them outside that fit, it misses the free energy's thermal part by 12% on average (about 13-fold in a rate at 280 °C), and by far more with bulky ligands, so it's shifted to match a like calculated state where there is one. Every site is taken to cover 0.2 nm², to match the calculated one, to ignore its neighbours and to trap each molecule that strikes it while it's empty. Desorption follows from that by detailed balance. “At once” marks a constant over kT/h, about 10¹³ s⁻¹, where this theory fails and no spread is given. A reaction's rate is how fast an unreacted site is converted for good, if that were its only reaction. A product can fall back until its by-product leaves, or until a further step uses it up, which is assumed to take a second. Only the time that a site spends unreacted is counted, so a rate can exceed that step's. A reaction with no barrier, whose product lies below the bound molecule, is taken straight from the gas, with no wait as that molecule, so its rate is an upper limit. A layer's group that leaves as a molecule counts as lost only once it's in the gas. An H atom that splits off an arriving molecule on a metal is assumed not to return. The rate includes the wait for a molecule, so it can't exceed the collisions, and methods that all reach that limit may still differ on the barrier. Tunnelling, other conformers and a weakly bound molecule's free gliding are left out, so the spread isn't the whole error. These are single steps on an ideal face, and not rates of growth.", "celsius": [250, 400, 550], "pressures_Pa": {"inhibitor": 100}}, "surfaces": {"W(110)": {"is": "bare W(110)", "work_function_eV": {"r²SCAN+rVV10": 4.99}}, "Si₃N₄": {"is": "amorphous Si₃N₄ with 4.3 NH₂ and 4.3 NH per nm²", "note": "This is one patch of 1.2 nm² of one glass, whose sites differ from each other and from other patches'. Its top has tetrahedra that share an edge, which may be unusually reactive.", "slab's_band_edges_from_the_vacuum_eV": {"r²SCAN+rVV10": {"highest_filled": -4.53, "lowest_empty": -0.76}, "HSE06-D3(BJ)": {"highest_filled": -5.15, "lowest_empty": -0.75}}}}, "precursor_on_the_clean_surfaces": {"W(110)": {"cell": "1.13 nm², 64 atoms before the gas, 3×3 k-points and 510 eV", "doubts": ["Some of these results are doubtful; see the notes after them."], "whole_molecule": {"held_by": "4 bonds between its Mo and the face's W and 6 bonds between its Cl and the face's W", "shortest_distances_Å": {"its Mo to the face's W": 2.74, "its Cl to the face's W": 2.42}, "its_most_stretched_bond": "Mo–Cl, by 18%", "bader_charge_of_the_bound_molecule_e": -1.73, "binding_energy_eV": {"r²SCAN+rVV10": -6.79, "rev-vdW-DF2": -6.19, "optB88-vdW": -6.05, "spread": "0.74 eV (11%)"}, "vibrations": "calculated", "desorption": {"log10_prefactor_per_second_at_400_C": 18.0, "log10_rate_constant_per_second": {"r²SCAN+rVV10": [-46.1, -31.8, -22.7], "rev-vdW-DF2": [-40.3, -27.3, -19.1], "optB88-vdW": [-39.0, -26.3, -18.2], "spread": [7.1, 5.5, 4.5]}}}, "fastest_reaction_by_r²SCAN+rVV10_at_400_C": {"equation": "MoCl₅ → MoCl₄* + Cl*", "doubts": ["Some of these results are doubtful; see the notes after them."], "sort": "scission of its Mo–Cl bond", "lengths_at_its_top_Å": {"Mo–Cl, parting": 2.69}, "bader_charge_of_the_gas's_atoms_at_its_end_e": -1.92, "vibrations": "calculated", "log10_prefactor_per_second_at_400_C": 12.5, "notes_on_the_results": {"doubts": ["By r²SCAN+rVV10 at 400 °C its product mostly falls back, so its rate rests on the assumed further step, and would be higher if that is quicker, as when its parts move apart on the metal or one of them desorbs."]}}, "notes_on_the_results": {"doubts": ["The search for poses also met a reacted state (MoCl₅ → MoCl₃* + Cl* + Cl*) at about -7.4 eV in r²SCAN+rVV10, below the bound molecule and every product on the surface that is given. No path to it is given, so the molecule may be held more firmly than these values and rates suggest."]}}, "Si₃N₄": {"cell": "1.16 nm², 105 atoms before the gas, 1×1 k-points and 510 eV", "doubts": ["Some of these results are doubtful; see the notes after them."], "whole_molecule": {"held_by": "1 bond between its Mo and the face's N and 2 hydrogen bonds between its Cl and the face's H", "shortest_distances_Å": {"its Mo to the face's N": 1.88, "its Cl to the face's H": 2.08}, "its_most_stretched_bond": "Mo–Cl, by 10%", "bader_charge_of_the_bound_molecule_e": -0.68, "binding_energy_eV": {"r²SCAN+rVV10": -2.49, "rev-vdW-DF2": -2.27, "optB88-vdW": -2.47, "HSE06-D3(BJ)": -2.83, "spread": "0.56 eV (22%)"}, "vibrations": "calculated", "desorption": {"log10_prefactor_per_second_at_400_C": 18.3, "log10_rate_constant_per_second": {"r²SCAN+rVV10": [-4.3, 0.8, 3.9], "rev-vdW-DF2": [-2.2, 2.4, 5.2], "optB88-vdW": [-4.1, 0.9, 4.1], "HSE06-D3(BJ)": [-7.5, -1.8]}}}, "fastest_reaction_by_r²SCAN+rVV10_at_400_C": {"equation": "N–H* + MoCl₅ → N–MoCl₄* + HCl", "sort": "exchange of its Cl with the face's N–H", "lengths_at_its_top_Å": {"N–H, parting": 3.25, "Mo–Cl, parting": 3.53, "Mo–N, forming": 1.92}, "vibrations": "calculated", "log10_prefactor_per_second_at_400_C": 12.4, "notes_on_the_results": {"doubts": ["At its path's end the HCl has given its proton to another atom, so its desorption energy includes its forming again."]}}, "other_reactions": [{"equation": "MoCl₅ → MoCl₅*, with new covalent bonds", "notes_on_the_results": {"doubts": ["At 400 °C its product mostly falls back."]}}], "notes_on_the_results": {"doubts": ["One of the face's protons moved to, or well towards, another atom under the bound molecule. The binding includes that, and no barrier to it was searched for."]}}}, "inhibitor_on_the_clean_surfaces": {"W(110)": {"cell": "1.13 nm², 64 atoms before the gas, 3×3 k-points and 540 eV", "doubts": ["Some of these results are doubtful; see the notes after them."], "whole_molecule": {"held_by": "1 bond between its N and the face's W and 2 bonds between its O and the face's W", "shortest_distances_Å": {"its N to the face's W": 2.3, "its O to the face's W": 2.31}, "bader_charge_of_the_bound_molecule_e": -0.19, "binding_energy_eV": {"r²SCAN+rVV10": -2.89, "rev-vdW-DF2": -2.46, "optB88-vdW": -2.54, "spread": "0.43 eV (15%)"}, "vibrations": "calculated", "desorption": {"log10_prefactor_per_second_at_400_C": 20.9, "log10_rate_constant_per_second": {"r²SCAN+rVV10": [-6.3, -0.3, 3.6], "rev-vdW-DF2": [-2.2, 2.9, 6.2], "optB88-vdW": [-3.0, 2.4, 5.7], "spread": [4.1, 2.6]}}}, "fastest_reaction_by_r²SCAN+rVV10_at_400_C": {"equation": "APTES → C₉H₂₂NO₃Si* + H*, by C–H scission", "doubts": ["Some of these results are doubtful; see the notes after them."], "sort": "scission of one of its C–H bonds", "lengths_at_its_top_Å": {"C–H, parting": 1.45}, "bader_charge_of_the_gas's_atoms_at_its_end_e": -1.08, "barrier_eV": {"r²SCAN+rVV10": 0.35, "rev-vdW-DF2": 0.37, "optB88-vdW": 0.49, "spread": "0.14 eV (40%)"}, "top_eV": {"r²SCAN+rVV10": -2.54, "rev-vdW-DF2": -2.09, "optB88-vdW": -2.05, "spread": "0.49 eV (19%)"}, "vibrations": "calculated and estimated", "log10_prefactor_per_second_at_400_C": 12.8, "notes_on_the_results": {"doubts": ["Its reaction energy is that of a lower form of the product, to which no way was calculated."]}}, "log10_rate_of_the_fastest_reaction_per_site_per_second": {"r²SCAN+rVV10": [5.2, 5.1, 5.1], "rev-vdW-DF2": [5.2, 5.1, 5.1], "optB88-vdW": [5.2, 5.1, 5.1], "spread": [0.0, 0.0, 0.0]}, "other_reactions": [{"equation": "APTES → Si(OEt)₂(C₃H₈N)* + OEt*", "doubts": ["Some of these results are doubtful; see the notes after them."], "r²SCAN+rVV10": {"top_eV": -2.99}, "notes_on_the_results": {"doubts": ["Its reaction energy is that of a lower form of the product, to which no way was calculated."]}}], "notes_on_the_results": {"doubts": ["One of its paths starts from a minimum at about -3.2 eV in r²SCAN+rVV10, which lies below the bound molecule but wasn't counted as whole. A molecule that settles there is held more firmly, and may face higher barriers, than is given."]}}, "Si₃N₄": {"cell": "1.16 nm², 105 atoms before the gas, 1×1 k-points and 540 eV", "doubts": ["Some of these results are doubtful; see the notes after them."], "whole_molecule": {"held_by": "1 bond between its N and the face's Si, 1 hydrogen bond between its H and the face's N and 2 hydrogen bonds between its O and the face's H", "shortest_distances_Å": {"its N to the face's Si": 2.04, "its H to the face's N": 1.91, "its O to the face's H": 2.04}, "bader_charge_of_the_bound_molecule_e": -0.02, "binding_energy_eV": {"r²SCAN+rVV10": -1.37, "rev-vdW-DF2": -1.25, "optB88-vdW": -1.55, "HSE06-D3(BJ)": -1.45, "ωB97M-V": -1.42, "spread": "0.30 eV (22%)"}, "vibrations": "calculated", "desorption": {"log10_prefactor_per_second_at_400_C": 20.4, "log10_rate_constant_per_second": {"r²SCAN+rVV10": [8.7, 11.3, 13.0], "rev-vdW-DF2": [9.8, 12.2, "at once"], "optB88-vdW": [6.9, 9.9, 11.8], "HSE06-D3(BJ)": [7.9, 10.7, 12.5], "ωB97M-V": [8.1, 10.9, 12.6], "spread": [2.9, 2.3, null]}}}, "fastest_reaction_by_r²SCAN+rVV10_at_400_C": {"equation": "APTES → SiC₉H₂₃NO₃*, with new covalent bonds, with further changes of bonds", "doubts": ["Some of these results are doubtful; see the notes after them."], "sort": "a reaction in which the face's N–Si bond parts", "lengths_at_its_top_Å": {"N–Si, parting": 2.45, "N–Si, forming": 2.3}, "bader_charge_of_the_gas's_atoms_at_its_end_e": 0.0, "barrier_eV": {"rev-vdW-DF2": 1.47, "optB88-vdW": 1.53, "HSE06-D3(BJ)": 1.54, "ωB97M-V": 1.52}, "top_eV": {"r²SCAN+rVV10": 0.12, "rev-vdW-DF2": 0.22, "optB88-vdW": -0.02, "HSE06-D3(BJ)": 0.09, "ωB97M-V": 0.09, "spread": "0.24 eV (200%)"}, "vibrations": "calculated", "log10_prefactor_per_second_at_400_C": 14.5, "notes_on_the_results": {"doubts": ["By r²SCAN+rVV10 at 400 °C its product mostly falls back, so its rate rests on the assumed further step, and would be higher if that is quicker.", "Bonds other than its own changed too, and the energies include that.", "Its reaction energy is that of a lower form of the product, to which no way was calculated."]}}, "log10_rate_of_the_fastest_reaction_per_site_per_second": {"r²SCAN+rVV10": [-3.4, -3.7, -4.5], "rev-vdW-DF2": [-4.4, -4.9, -4.7], "optB88-vdW": [-2.0, -2.9, -3.0], "HSE06-D3(BJ)": [-3.1, -4.0, -3.9], "ωB97M-V": [-3.1, -4.0, -4.5], "spread": [2.4, 2.0, 1.7]}, "other_reactions": [{"equation": "APTES → C₉H₂₂NO₃Si* + H*, by N–H scission, opening one of the face's Si–N bonds", "doubts": ["Some of these results are doubtful; see the notes after them."], "r²SCAN+rVV10": {"top_eV": 0.05}, "notes_on_the_results": {"doubts": ["At 400 °C its product mostly falls back.", "On its path the molecule comes near its periodic image, so the values include that contact.", "Its reaction energy is that of a lower form of the product, to which no way was calculated."]}}, {"equation": "N–H* + APTES → N–Si(OEt)₂(C₃H₈N)* + EtOH", "doubts": ["Some of these results are doubtful; see the notes after them."], "r²SCAN+rVV10": {"top_eV": 0.21, "reaction_energy_with_the_by_product_in_the_gas_eV": 0.1, "the_same_with_the_product_settled_to_a_lower_form_which_the_rates_do_not_use_eV": -0.16}, "notes_on_the_results": {"doubts": ["Its saddle is DFT's version of a proposed path's top, and wasn't joined to the reactants and the product, so a higher one may lie on the way."]}}, {"equation": "NH₂* + APTES → C₉H₂₂NO₃Si* + NH₃", "doubts": ["Some of these results are doubtful; see the notes after them."], "r²SCAN+rVV10": {"reaction_energy_with_the_by_product_in_the_gas_eV": -0.78}, "notes_on_the_results": {"doubts": ["On its path the molecule comes near its periodic image, so the values include that contact."]}}], "notes_on_the_results": {"doubts": ["The bound molecule comes within 2.4 Å of its periodic image, so its energy includes that contact."]}}}, "inhibitor_layers": {"W(110)": {"form": "a layer of SiC₇H₁₈NO₂ and C₂H₅O from APTES, held by Si–W, O–W and N–W bonds (APTES → SiC₇H₁₈NO₂* + C₂H₅O*)", "molecules_in_the_cell": 2, "height_Å": 5.8, "bonds_to_the_face_of_its_largest_fragment": {"N–W": {"for_each_molecule": 1.0, "mean_Å": 2.3}, "Si–W": {"mean_Å": 2.6}, "O–W": {"mean_Å": 2.32}, "C–W": {"for_each_molecule": 0.5, "mean_Å": 2.62}}, "share_of_the_face_hidden_from_above": 0.91, "widest_opening_from_above_Å": 1.2, "widest_opening_with_one_missing_Å": 5.9, "energy_of_adding_the_first_eV": {"r²SCAN+rVV10": -4.26, "rev-vdW-DF2": -3.84, "optB88-vdW": -3.89, "spread": "0.42 eV (10%)"}, "loss_by_heat": {"equation": "C₇H₁₈NO₂Si* → C₃H₈N* + C₄H₁₀O₂Si*", "doubts": ["Some of these results are doubtful; see the notes after them."], "top_eV": {"r²SCAN+rVV10": 1.02, "rev-vdW-DF2": 0.96, "optB88-vdW": 1.03, "spread": "0.07 eV (7%)"}, "vibrations": "calculated and estimated", "log10_rate_of_crossing_its_top_per_molecule_per_second": {"r²SCAN+rVV10": [3.5, 5.6, 7.0], "rev-vdW-DF2": [4.0, 6.0, 7.4], "optB88-vdW": [3.3, 5.5, 6.9], "spread": [0.7, 0.5, 0.5]}, "notes_on_the_results": {"doubts": ["By r²SCAN+rVV10 at 400 °C its product mostly falls back, so its rate of crossing is an upper limit on its decomposing by this path.", "In C₇H₁₈NO₂Si* → C₃H₈N* + C₄H₁₀O₂Si* nothing was followed to the gas. Its products lie where the path ended, which may be far above their lowest places. So the molecule may decompose nearly as fast as it crosses that top.", "Its molecules also rest on the face by a fully bonded N, O or S. Scissions at that atom weren't searched, so the layer may go far sooner than this."]}}}, "Si₃N₄": {"form": "a layer of SiC₉H₂₂NO₃ and H from APTES, held by N–Si bonds, in which each molecule has opened one of the face's own bonds (APTES → SiC₉H₂₂NO₃* + H*)", "doubts": ["Some of these results are doubtful; see the notes after them."], "molecules_in_the_cell": 2, "molecules_per_nm2": 1.7, "height_Å": 8.4, "bonds_to_the_face": {"N–Si": {"for_each_molecule": 1.0, "mean_Å": 1.72}}, "share_of_the_face_hidden_from_above": 0.8, "widest_opening_from_above_Å": 3.4, "widest_opening_with_one_missing_Å": 6.3, "face's_protons_left_in_the_cell": {"N–H": 17}, "energy_of_adding_the_first_eV": {"r²SCAN+rVV10": -1.66, "rev-vdW-DF2": -1.39, "optB88-vdW": -1.68, "HSE06-D3(BJ)": -1.72, "ωB97M-V": -1.71, "spread": "0.33 eV (20%)"}, "loss_by_heat": {"equation": "C₉H₂₂NO₃Si* → C₉H₂₀O₃Si + NH₂*", "doubts": ["Some of these results are doubtful; see the notes after them."], "top_eV": {"r²SCAN+rVV10": 2.88, "rev-vdW-DF2": 2.73, "optB88-vdW": 2.79, "HSE06-D3(BJ)": 2.88, "ωB97M-V": 3.01, "spread": "0.28 eV (10%)"}, "reaction_energy_with_the_by_product_in_the_gas_eV": {"r²SCAN+rVV10": 1.59, "rev-vdW-DF2": 1.47, "optB88-vdW": 1.93, "HSE06-D3(BJ)": 1.73, "ωB97M-V": 1.78, "spread": "0.46 eV (29%)"}, "vibrations": "calculated", "log10_rate_per_molecule_per_second": {"r²SCAN+rVV10": [-13.9, -8.0, -4.2], "rev-vdW-DF2": [-12.5, -6.9, -3.3], "optB88-vdW": [-13.0, -7.3, -3.7], "HSE06-D3(BJ)": [-13.9, -8.0, -4.2], "ωB97M-V": [-15.1, -8.9, -5.0], "spread": [2.6, 2.0, 1.7]}, "notes_on_the_results": {"doubts": ["On its path the molecule comes near its periodic image, so the values include that contact."]}}, "notes_on_the_results": {"doubts": ["By r²SCAN+rVV10 this form wouldn't be taken up in 100 s at 100 Pa and then stay for a second, between 100 and 300 °C, so the layer may not form.", "Its first molecule's energy is -1.66 eV in r²SCAN+rVV10, where the separate calculation of its reactions on the clean face gave -1.22, at another site or in another pose or cell."]}}}, "precursor_on_a_full_layer": {"W(110)": {"note": "These take the layer as given, though r²SCAN+rVV10 doesn't show it to stay at 250 or 400 or 550 °C.", "cell": "1.48 nm², with 158 atoms in the slab and its layer, 2×2 k-points and a cutoff of 540 eV", "doubts": ["Some of these results are doubtful; see the notes after them."], "not_searched": ["No further reaction was searched, since in the learned potential the precursor reacts freely with the face itself."], "whole_molecule": {"held_by": "the charge that it has traded with the surface, with no bond or hydrogen bond, going by distances", "shortest_distances_Å": {"its Mo to an inhibitor's H": 3.02}, "height_of_its_Mo_above_the_undisturbed_layer's_highest_heavy_atom_Å": 0.9, "bader_charge_of_the_bound_molecule_e": -0.9, "binding_energy_eV": {"r²SCAN+rVV10": -2.74, "rev-vdW-DF2": -2.22, "optB88-vdW": -2.5, "spread": "0.52 eV (19%)"}, "vibrations": "estimated", "desorption": {"log10_prefactor_per_second_at_400_C": 16.8, "log10_rate_constant_per_second": {"r²SCAN+rVV10": [-8.1, -2.5, 1.0], "rev-vdW-DF2": [4.1], "optB88-vdW": [-5.9, -0.8, 2.4]}}}, "fastest_reaction_by_r²SCAN+rVV10_at_400_C": {"doubts": ["Some of these results are doubtful; see the notes after them."], "sort": "scission of its Mo–Cl bond", "lengths_at_its_top_Å": {"Mo–Cl, parting": 2.69}, "barrier_eV": "Its top lies below the bound state that is given.", "top_eV": {"r²SCAN+rVV10": -4.65, "rev-vdW-DF2": -4.11, "optB88-vdW": -4.12, "spread": "0.54 eV (12%)"}, "reaction_energy_eV": {"r²SCAN+rVV10": -4.9, "rev-vdW-DF2": -4.34, "optB88-vdW": -4.29, "spread": "0.61 eV (12%)"}, "vibrations": "from the clean face and estimated", "notes_on_the_results": {"doubts": ["A constrained structure stands in for its transition state, so its rate is rough.", "Its top is a structure with its reacting bonds held near the proposed lengths, since DFT's own scan from there met no smooth crest (a tenth of such scans rose by over 0.2 eV and then fell).", "The search met a form of the layer that lies 0.22 eV below the one that it was given, and its energies count from that.", "Other bonds changed too, or an inhibitor was pushed up, and the energies include that."]}}, "log10_rate_of_the_fastest_reaction_per_site_per_second": {"r²SCAN+rVV10": [4.1, 4.1, 4.0], "rev-vdW-DF2": [4.1, 4.1, 4.0], "optB88-vdW": [4.1, 4.1, 4.0], "spread": [0.0, 0.0, 0.0]}, "notes_on_the_results": {"doubts": ["The bound precursor is partly or wholly an ion, with no bond to the face or the layer. Such ions repel, so this binding holds only for about one to a cell, and doesn't show that they would fill the sites. No hybrid checked that transfer of charge, which semilocal functionals tend to overstate.", "The search met a form of the layer that lies 0.22 eV below the one that it was given, and its energies count from that."]}}, "Si₃N₄": "It wasn't calculated, since this layer isn't shown to stay at any of these temperatures, by any of the methods."}, "precursor_on_a_layer_with_one_molecule_missing": {"W(110)": {"note": "These take the layer as given, though r²SCAN+rVV10 doesn't show it to stay at 250 or 400 or 550 °C.", "cell": "1.48 nm², with 121 atoms in the slab and its layer, 2×2 k-points and a cutoff of 540 eV", "not_searched": ["No further reaction was searched, since in the learned potential the precursor reacts freely with the face itself."], "whole_molecule": {"held_by": "bonding of its Mo to the face's W and bonding of its Cl to the face's W", "shortest_distances_Å": {"its Cl to the face's W": 2.45, "its Mo to the face's W": 2.7}, "height_of_its_Mo_above_the_undisturbed_layer's_highest_heavy_atom_Å": -2.4, "bader_charge_of_the_bound_molecule_e": -1.97, "binding_energy_eV": {"r²SCAN+rVV10": -7.13, "rev-vdW-DF2": -6.55, "optB88-vdW": -6.51, "spread": "0.62 eV (9%)"}, "vibrations": "estimated", "desorption": {"log10_prefactor_per_second_at_400_C": 18.7, "log10_rate_constant_per_second": {"r²SCAN+rVV10": [-49.2, -34.1, -24.5], "rev-vdW-DF2": [-43.7, -29.7, -20.9], "optB88-vdW": [-43.3, -29.4, -20.7], "spread": [5.9, 4.7, 3.8]}}}, "fastest_reaction_by_r²SCAN+rVV10_at_400_C": {"equation": "MoCl₅ → its products* (Mo–Cl parted)", "doubts": ["Some of these results are doubtful; see the notes after them."], "sort": "the reaction of a pose as DFT relaxed it", "reaction_energy_eV": {"r²SCAN+rVV10": -7.4, "rev-vdW-DF2": -6.78, "optB88-vdW": -6.74, "spread": "0.66 eV (9%)"}, "vibrations": "estimated", "notes_on_the_results": {"doubts": ["No barrier was found on the path to its product, so its rate is an upper limit.", "That nothing hinders its way from the gas is the learned potential's finding alone.", "The search moved inhibitors by up to 2.7 Å across the face, and the energies include that. No barrier to those moves was calculated, so the layer may block more than this shows."]}}, "log10_rate_of_the_fastest_reaction_per_site_per_second": {"r²SCAN+rVV10": [4.1, 4.1, 4.0], "rev-vdW-DF2": [4.1, 4.1, 4.0], "optB88-vdW": [4.1, 4.1, 4.0], "spread": [0.0, 0.0, 0.0]}, "other_reactions": [{"equation": "MoCl₅ → MoCl₄* + Cl*, where the product has changes beyond this equation (2 more Cl parted from the Mo)", "doubts": ["Some of these results are doubtful; see the notes after them."], "r²SCAN+rVV10": {"top_eV": -7.06, "reaction_energy_eV": -7.56}, "notes_on_the_results": {"doubts": ["Other bonds changed too, or an inhibitor was pushed up, and the energies include that."]}}]}, "Si₃N₄": "It wasn't calculated, since this layer isn't shown to stay at any of these temperatures, by any of the methods."}, "comparison": {"about": "These are calculated steps on ideal slabs, and no forecast of whether or where a film grows, even where the methods agree. A rule that we built on such steps called 22 of 50 published cases of selective deposition rightly (44%), where always saying “no selectivity” gets 25. What follows comes from the same states as the rates above. The precursor's uptake is how often an empty site gains it for at least a second. Where the bound molecule stays that long, every collision is assumed to count, less any that a calculated saddle before that state turns back. Otherwise it's the collisions times the chance of its likeliest reaction that leaves its central atom there. It has a range where a product can fall back or carry that atom off, or where the whole molecule, if it ignored its neighbours, would fill most sites but leaves within a second, as the further step that uses that state up takes a second or no time. Where r²SCAN+rVV10 has a by-product leave within that second, its calculated exit is the further step, and gives no range. By our own criterion the inhibitor stays where a lone molecule takes the layer's form within 100 s at 100 Pa, and then can't return to the gas within a second. A form that loses an H to a metal, or an acidic one to a bare metallic nitride's N or a metal's adsorbed O (whose hop to the metal is assumed), stays instead unless it's over 0.2 eV uphill in free energy, with that H adsorbed or gone as H₂ at 0.1 Pa, and always where we lack the H's energy. The layer is then taken to be complete, unless heat removes one of its molecules, or takes one over the top of a scission on a metal (other than a β hydrogen's), within a second, which may only thin it, and the precursor then has no rate. Nor has it where a form that wouldn't last crosses such a top, or loses one of two fragments other than H, sooner than it returns to the gas. Otherwise, where no form stays the surface is taken to be clean, though a few molecules may still break there, and where only another form does, whose layer wasn't calculated, the precursor has no rate. A layer is full by our own cut-off on what a further molecule gains, and a missing molecule's site is as it was before the inhibitor came. Further bonds, cross-links and reactions of a molecule's leftover ligands are left out, and only a few sorts of loss were searched. A form that has given off a by-product is assumed not to return, though on a hydroxylated oxide it might, by taking a neighbouring OH's proton.", "the_inhibitor's_fate": {"W(110)": {"note": "These leave out a possible way of decomposing, which wasn't searched.", "r²SCAN+rVV10": ["thins or decomposes", "thins or decomposes", "thins or decomposes"], "rev-vdW-DF2": ["thins or decomposes", "thins or decomposes", "thins or decomposes"], "optB88-vdW": ["thins or decomposes", "thins or decomposes", "thins or decomposes"]}, "Si₃N₄": {"r²SCAN+rVV10": ["has no known fate (its layer's energies and a lone molecule's disagree)", "doesn't stay", "doesn't stay"], "rev-vdW-DF2": ["doesn't stay by the paths that were found", "doesn't stay", "doesn't stay"], "optB88-vdW": ["has no known fate (its layer's energies and a lone molecule's disagree)", "doesn't stay", "doesn't stay"], "HSE06-D3(BJ)": ["has no known fate (its layer's energies and a lone molecule's disagree)", "doesn't stay", "doesn't stay"], "ωB97M-V": ["doesn't stay by the paths that were found", "doesn't stay", "doesn't stay"]}}, "log10_of_the_precursor's_uptake_on_W(110)_over_that_on_Si₃N₄": {"without the inhibitor": {"r²SCAN+rVV10": [0.0, 0.1, 0.5], "rev-vdW-DF2": [0.0, 0.5, "0.4 to 1.4"], "optB88-vdW": [0.0, 0.0]}}, "at_400_C": {"the inhibitor": "By r²SCAN+rVV10, on W(110) the inhibitor thins or decomposes, and on Si₃N₄ it doesn't stay. On W(110) heat breaks up a better-held molecule of the layer in very roughly 10^-6 s (C₇H₁₈NO₂Si* → C₃H₈N* + C₄H₁₀O₂Si*, +0.7 eV), though its fragments may rejoin. What that leaves can differ from the calculated gap. On Si₃N₄ the inhibitor would react in about 10^4.8 s, so a longer dose or a slightly lower barrier would leave some of it.", "without the inhibitor": "By r²SCAN+rVV10, on W(110) the precursor binds by 6.8 eV and stays, and is assumed to be taken up at every collision, which is an upper limit, as any barrier on its way in is left out. On Si₃N₄ the precursor is taken up by reacting (N–H* + MoCl₅ → N–MoCl₄* + HCl), at about 10^4 s⁻¹. On Si₃N₄ that uptake is an empty site's, but most sites hold the whole molecule, and so react at about 10^2 s⁻¹. Its calculated uptake is within tenfold on the two by all 3 methods. It's over 1 s⁻¹ on both by all 3 methods."}}, "run_times": {"about": "Measured hours of all the calculations that this pair draws on, most of which other records share. A card is a GPU.", "programs": ["dft", "dft", "PET-MAD-S 1.6.0", "simple-dftd3 1.7"], "r²SCAN+rVV10": {"core_hours": 1430.49}, "rev-vdW-DF2": {"core_hours": 122.07}, "optB88-vdW": {"core_hours": 126.46}, "HSE06-D3(BJ)": {"core_hours": 32.98, "card_hours": 0.07}, "ωB97M-V": {"core_hours": 141.16, "card_hours": 0.02}, "searches, and other runs": {"core_hours": 485.12, "card_hours": 0.22}}}